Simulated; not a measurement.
{"material": "HfRhGe", "space_group": "Pnma (62)", "method": "Plane-wave PAW DFT in our DFT code, on a perfect, fully ordered crystal, which may really be disordered, or stable only at another pressure or temperature. The main method, r²SCAN, relaxed it at 0 K within its space group, and searched its primitive cell for a lower electronic or magnetic state. Its Fermi surface is in r²SCAN, PBEsol, LAK (the meta-GGA of Lebeda, Aschebrock and Kümmel), HSE06 and r²SCAN with spin–orbit coupling, all from that structure and any moments, with no further search. Spin–orbit coupling is left out unless it's named. The interpolated bands were cut into sheets at a row of energies, for a thermal mean at 295 K, and Chambers's formula was summed over the electrons' semiclassical orbits on them, without magnetic breakdown. Except in any section on phonons, the scattering isn't calculated. Every state is assumed to have either the same mean free path λ or the same relaxation time, whose size then cancels from the weak-field Hall coefficient.", "definitions": "The Hall tensor R is that of E = (R B) × J, and is negative for electrons. Its mean is a third of its trace. The Hall density is 1/|eR|, from that mean, and counts the carriers only for a single round pocket. ρλ is the resistivity times an equal path, and its mean is that of the mean conductivity. The Hall mobility is the size of the mean R over the mean resistivity, so in an anisotropic metal it mixes directions. It's left out where the anisotropy is extreme, or puts it above the mobility for every choice of axes. The ballistic conductance is per area of the named plane. x lies along a, y in the plane of a and b, and z at right angles to both.", "tests": "Our tests, as shares of a Hall tensor's largest component (or of 0.5e-10 m³/C, if that is more), for assumed scattering: in the main method, finer meshes and sheets moved about 4,000 metals' tensors at 0 K by a median 0.3%, about one in 100 by over 10%, and the worst by 56%. Our own sum over the triangles stands in for the orbits where the usual sheets failed, where ρλ differs over tenfold between directions, or where the tensors at 0 and 295 K lie very far apart. In PBEsol, VASP with BoltzTraP2 repeated 131 cells of up to 8 atoms within a median 2.5% for equal paths and 5% for equal times, though a tenth were over about 20% off, and the worst 73%. The finer settings moved the mean transverse magnetoresistance at 100 T nm by a median 0.3% of itself and up to 20%, where it's over 0.001%. HSE06's k-mesh is twice as coarse as the others', and neither it nor the phonons' meshes were tested.", "lab_check": "Our Hall coefficients missed their lab check, which was fixed beforehand for equal paths. In 15 nonmagnetic compounds at room temperature, two of them silicides and none an aluminide, the main method's differed from the measured ones by a median 59%, with one sign wrong, and 5 of 14 elements' signs were wrong too. For equal times the compounds' differed by 57%, with no sign wrong. With the phonons' own scattering they differed by 39%, with no sign wrong, in the 14 that gave a value. Most of the measurements are of films or were read off figures, and three doubtful ones were left out. Other studies of three of our worst misses, which we looked for only afterwards, differ from those used by up to tenfold and lie nearer to ours, so these figures may overstate our errors up to twofold.", "series": ["Crystals in Pnma with 4 Ge, 4 Rh and 4 X in the primitive cell: Hall coefficients", "Crystals in Pnma with 4 Ge, 4 Hf and 4 X in the primitive cell: Hall coefficients"], "doubts": ["Some of these results are doubtful; see the notes after them."], "with_the_phonons'_scattering": "Its phonons weren't calculated, so its stability is unchecked too.", "Hall_coefficient_at_295_K_for_assumed_scattering_1e-10_m3_C": {"r²SCAN": {"equal_mean_free_paths": {"field along a": -1.18, "field along b": 2.04, "field along c": 1.52, "mean": 0.792}, "equal_relaxation_times": {"field along a": -0.101, "field along b": 2.36, "field along c": 1.97, "mean": 1.41}}, "PBEsol": {"equal_mean_free_paths": {"field along a": -0.93, "field along b": 1.96, "field along c": 1.55, "mean": 0.861}, "equal_relaxation_times": {"field along a": 0.123, "field along b": 2.46, "field along c": 1.87, "mean": 1.49}}, "LAK": {"equal_mean_free_paths": {"field along a": -1.29, "field along b": 2.22, "field along c": 1.32, "mean": 0.751}, "equal_relaxation_times": {"field along a": -0.224, "field along b": 2.47, "field along c": 1.94, "mean": 1.39}}, "HSE06": {"equal_mean_free_paths": {"field along a": -1.62, "field along b": 2.31, "field along c": 1.17, "mean": 0.618}, "equal_relaxation_times": {"field along a": -0.639, "field along b": 2.42, "field along c": 1.29, "mean": 1.02}}, "r²SCAN with spin–orbit coupling": {"equal_mean_free_paths": {"field along a": -0.908, "field along b": 2.18, "field along c": 1.18, "mean": 0.818}, "equal_relaxation_times": {"field along a": -0.269, "field along b": 1.7, "field along c": 1.8, "mean": 1.08}}}, "its_mean_for_equal_paths": {"sign": "All 5 methods with a value have it positive, though they share that assumption.", "range_across_methods_1e-10_m3_C": 0.243, "as_percent_of_their_mean_size": 32.0}, "from_that_mean": {"r²SCAN": {"sign": "as of holes", "Hall_density_1e22_per_cm3": 7.88, "Hall_density_per_atom": 1.29, "Hall_mobility_for_each_nm_of_path_cm2_V_s": 0.479}, "PBEsol": {"sign": "as of holes", "Hall_density_1e22_per_cm3": 7.25, "Hall_density_per_atom": 1.19, "Hall_mobility_for_each_nm_of_path_cm2_V_s": 0.522}, "LAK": {"sign": "as of holes", "Hall_density_1e22_per_cm3": 8.31, "Hall_density_per_atom": 1.36, "Hall_mobility_for_each_nm_of_path_cm2_V_s": 0.452}, "HSE06": {"sign": "as of holes", "Hall_density_1e22_per_cm3": 10.1, "Hall_density_per_atom": 1.65, "Hall_mobility_for_each_nm_of_path_cm2_V_s": 0.369}, "r²SCAN with spin–orbit coupling": {"sign": "as of holes", "Hall_density_1e22_per_cm3": 7.63, "Hall_density_per_atom": 1.25, "Hall_mobility_for_each_nm_of_path_cm2_V_s": 0.474}}, "by_band_in_r²SCAN_for_equal_paths": {"about": "The bands near the Fermi level, upwards in energy, but for those with next to no part. Two that a screw axis sticks together on a face of the zone count as one.", "bands": [{"percent_of_the_conductivity": 55.9, "part_of_the_mean_Hall_coefficient_1e-10_m3_C": 2.44}, {"percent_of_the_conductivity": 44.1, "part_of_the_mean_Hall_coefficient_1e-10_m3_C": -1.65}]}, "magnetoresistance": {"about": "The rise of the resistivity in a field, in % and to no finer than 0.001, for equal paths. It depends only on the field times the path. A mean is over fields and currents along x, y and z. These values have no lab check.", "transverse_mean": {"r²SCAN": {"100 T nm": 1.2, "1000 T nm": 31.0}, "PBEsol": {"100 T nm": 1.3, "1000 T nm": 31.0}, "LAK": {"100 T nm": 1.2, "1000 T nm": 30.0}, "HSE06": {"100 T nm": 1.1, "1000 T nm": 29.0}, "r²SCAN with spin–orbit coupling": {"100 T nm": 1.5, "1000 T nm": 38.0}}, "longitudinal_mean": {"r²SCAN": {"100 T nm": 0.55, "1000 T nm": 15.0}, "PBEsol": {"100 T nm": 0.57, "1000 T nm": 15.0}, "LAK": {"100 T nm": 0.52, "1000 T nm": 14.0}, "HSE06": {"100 T nm": 0.4, "1000 T nm": 13.0}, "r²SCAN with spin–orbit coupling": {"100 T nm": 0.42, "1000 T nm": 12.0}}, "in_r²SCAN_at_100_T_nm": {"field along x": {"current along x": 0.74, "current along y": 1.7, "current along z": 0.82}, "field along y": {"current along x": 1.1, "current along y": 0.6, "current along z": 0.37}, "field along z": {"current along x": 2.2, "current along y": 1.3, "current along z": 0.3}}}, "Fermi_surface": {"r²SCAN": {"rho_lambda_1e-16_ohm_m2": {"along a": 22.0, "along b": 15.5, "along c": 14.0, "mean": 16.5}, "mean_speed_1e5_m_s": 3.12, "ballistic_conductance_1e15_S_m2": {"(001)": 0.487, "(100)": 0.379, "(010)": 0.467, "(110)": 0.448, "(101)": 0.442, "(011)": 0.485, "(111)": 0.456}}, "PBEsol": {"rho_lambda_1e-16_ohm_m2": {"along a": 22.2, "along b": 15.6, "along c": 13.7, "mean": 16.5}, "mean_speed_1e5_m_s": 3.0, "ballistic_conductance_1e15_S_m2": {"(001)": 0.495, "(100)": 0.378, "(010)": 0.465, "(110)": 0.445, "(101)": 0.443, "(011)": 0.485, "(111)": 0.457}}, "LAK": {"rho_lambda_1e-16_ohm_m2": {"along a": 21.8, "along b": 15.7, "along c": 14.2, "mean": 16.6}, "mean_speed_1e5_m_s": 3.11, "ballistic_conductance_1e15_S_m2": {"(001)": 0.481, "(100)": 0.379, "(010)": 0.463, "(110)": 0.445, "(101)": 0.443, "(011)": 0.48, "(111)": 0.453}}, "HSE06": {"rho_lambda_1e-16_ohm_m2": {"along a": 22.3, "along b": 15.6, "along c": 14.3, "mean": 16.8}, "mean_speed_1e5_m_s": 3.74, "ballistic_conductance_1e15_S_m2": {"(001)": 0.474, "(100)": 0.373, "(010)": 0.461, "(110)": 0.443, "(101)": 0.437, "(011)": 0.479, "(111)": 0.452}}, "r²SCAN with spin–orbit coupling": {"rho_lambda_1e-16_ohm_m2": {"along a": 22.5, "along b": 16.3, "along c": 14.7, "mean": 17.2}, "mean_speed_1e5_m_s": 2.99, "ballistic_conductance_1e15_S_m2": {"(001)": 0.464, "(100)": 0.364, "(010)": 0.441, "(110)": 0.427, "(101)": 0.428, "(011)": 0.463, "(111)": 0.437}}}, "at_0_K": {"Hall_coefficient_1e-10_m3_C": {"r²SCAN": {"equal_mean_free_paths": {"field along a": -0.711, "field along b": 2.23, "field along c": 2.07, "mean": 1.2}, "equal_relaxation_times": {"field along a": -0.096, "field along b": 2.46, "field along c": 2.14, "mean": 1.5}}}, "largest_change_of_a_component_with_finer_meshes_and_sheets_in_r²SCAN": {"equal_mean_free_paths": {"1e-10_m3_C": 0.007, "percent_of_the_largest_component": 0.3}, "equal_relaxation_times": {"1e-10_m3_C": 0.006, "percent_of_the_largest_component": 0.2}}}, "copper_calculated_likewise": {"Hall_coefficient_at_295_K_1e-10_m3_C": {"with_the_phonons'_scattering": {"r²SCAN": -0.399, "PBEsol": -0.389, "RPBE": -0.477}, "equal_mean_free_paths": {"r²SCAN": -0.357, "PBEsol": -0.358, "LAK": -0.35, "HSE06": -0.375}, "equal_relaxation_times": {"r²SCAN": -0.452, "PBEsol": -0.453, "LAK": -0.444, "HSE06": -0.472}}, "transverse_magnetoresistance_at_100_T_nm_percent": {"r²SCAN": 0.027, "PBEsol": 0.027, "LAK": 0.027, "HSE06": 0.028}}, "structure_in_r²SCAN": {"conventional_cell": {"lengths_A": [6.5415, 3.9679, 7.5568], "angles_deg": [90.0, 90.0, 90.0]}, "primitive_vectors_A": [[6.5415, 0.0, 0.0], [0.0, 3.9679, 0.0], [0.0, 0.0, 7.5568]], "fractional_sites": [["Hf", 0.0239, 0.25, 0.1912], ["Hf", 0.4761, 0.75, 0.6912], ["Hf", 0.9761, 0.75, 0.8088], ["Hf", 0.5239, 0.25, 0.3088], ["Rh", 0.1471, 0.25, 0.5671], ["Rh", 0.3529, 0.75, 0.0671], ["Rh", 0.8529, 0.75, 0.4329], ["Rh", 0.6471, 0.25, 0.9329], ["Ge", 0.264, 0.25, 0.8844], ["Ge", 0.236, 0.75, 0.3844], ["Ge", 0.736, 0.75, 0.1156], ["Ge", 0.764, 0.25, 0.6156]]}, "notes_on_the_results": {"doubts": ["In HSE06 the program warned of a possible lower state, with a gap or unpaired spins, though true metals can get that warning too. None was searched for.", "In r²SCAN its bands' parts of the mean Hall coefficient for equal paths nearly cancel, so unequal scattering could change even its sign."]}, "run_times": ["r²SCAN relaxation of the crystal, with a search for lower electronic states, in our DFT code (12 atoms): 187 s on 32 vCPUs (AMD EPYC).", "r²SCAN Fermi sheets at 295 K, with their orbits in a magnetic field, in our DFT code (12 atoms): 446 s on 16 vCPUs (Intel Xeon).", "r²SCAN Fermi sheets at 0 K, with their orbits in a magnetic field, in our DFT code, 2 runs (12 atoms): 60 to 135 s each on 16 vCPUs (Intel Xeon).", "PBEsol Fermi sheets at 295 K, with their orbits in a magnetic field, in our DFT code (12 atoms): 244 s on 16 vCPUs (AMD EPYC).", "LAK Fermi sheets at 295 K, with their orbits in a magnetic field, in our DFT code (12 atoms): 287 s on 16 vCPUs (Intel Xeon).", "HSE06 Fermi sheets at 295 K, with their orbits in a magnetic field, in our DFT code (12 atoms): 295 s on 16 vCPUs (Intel Xeon).", "r²SCAN with spin–orbit coupling Fermi sheets at 295 K, with their orbits in a magnetic field, in our DFT code (12 atoms): 431 s on 16 vCPUs (AMD EPYC 9755)."]}